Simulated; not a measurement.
{"formula": "Ta2Ru3Ge2", "space_group": "R3m", "property": "spin–orbit splittings at the band edges", "method": {"name": "r²SCAN with spin–orbit coupling", "program": "dft", "known_error": "In our tests on 11 semiconductors with no atom heavier than tellurium, r²SCAN's split-off energies were typically 5% under the measured ones (in Carrier and Wei, arXiv:cond-mat/0403409), while its gaps are usually too narrow, and its spin splittings have had only one test against measurement (Sakano et al., arXiv:1205.3005)."}, "notes": ["The bands, and so the gap, were made self-consistent with spin–orbit coupling, with no atom moved.", "Coordinates of k are in the reciprocal axes of the conventional cell.", "The remaining notes are on the crystal's structure and ground state.", "In an intermetallic compound, boride, carbide or silicide of a transition metal, the gap in r²SCAN can be too wide as well as too narrow."], "caution": "Some of these results are doubtful; see the notes after them.", "structure": {"cell": {"a": 4.285, "c": 20.887}, "sites": [["Ta", "3a", 0, 0, 0], ["Ta", "3a", 0, 0, 0.4908], ["Ru", "3a", 0, 0, 0.1226], ["Ru", "3a", 0, 0, 0.619], ["Ru", "3a", 0, 0, 0.8719], ["Ge", "3a", 0, 0, 0.2535], ["Ge", "3a", 0, 0, 0.7413]], "relaxed_in": "r²SCAN", "starting_structure": "a calculated one from the Open Quantum Materials Database"}, "values": {"r²SCAN_gap_without_the_coupling_eV": 0.49, "r²SCAN_gap_with_the_coupling_eV": 0.48, "valence_top_at": "near k = (0, 0, 0.25)", "conduction_bottom_at": "zone-boundary point k = (0, 0.5, 1)", "valence_spin_splitting_meV": 17, "conduction_spin_splitting_meV": 0, "conduction_spin_splitting_coefficient_α_eV_Å": 0.13}, "ground_state": {"method": "r²SCAN", "program": "dft", "energy_above_hull_meV_per_atom": 0, "magnetic_order": "none"}, "notes_on_the_results": {"notes": ["r²SCAN's gap with the coupling, 0.48 eV, is well under HSE06's with spin–orbit coupling, 0.87, which can make the spin splittings many times too large.", "Without the coupling, the valence edge at Γ has three levels within 71 meV. With it, the second pair of levels there lies 1.4 meV lower than the first, and the third 82 meV lower. The closest fit to one threefold level has a split-off energy of 3.2 meV. That doesn't count as a value, since the fit misses one of the levels by 7.3 meV.", "Without the coupling, the conduction edge isn't a threefold level that lies clear of the other bands, so it gets no split-off energy.", "Spins at the valence edge: the band's two branches lie 17 meV apart. The edge lies 0.075 Å⁻¹ from Γ, where time reversal makes them meet, and 4.7 meV higher than the band there. At Γ the level is fourfold, or nearly, so no one linear coefficient describes it. In the directions that were tried, a step of 0.004 Å⁻¹ parts the two levels nearest the gap as an α of up to 0.18 eV Å would, which doesn't count.", "Spins at the conduction edge: the band's two branches lie within 1 meV of each other. Near the zone-boundary point k = (0, 0.5, 1) they part by 2αk, with a linear coefficient α of 0.13 eV Å along [1 0 0], 0.08 roughly along [2 3 −1], and next to nothing at right angles to both. The spins circle round the point at right angles to k, in Rashba's pattern. Their component along any one axis makes up at most 73% of their squared length, with each direction of k weighted by its splitting squared. The points that are equivalent to it, or nearly, have other axes, and over them all the share is 57%. Rashba's pattern makes up 91% of the spins' squared length, with the same weights."]}, "run_times": {"this_property": ["r²SCAN+SOC single point with band energies (7 atoms, 196 k-points, with a search for the band edges over many further k-points): 18 s on 16 vCPUs (AMD EPYC)."]}}